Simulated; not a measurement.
{"formula": "ZrS2", "space_group": "P-3m1", "property": "point defect", "of": {"defect": "F on S's site"}, "method": {"name": "DD-RSH-CAM supercell at one k-point, with the atoms held where r²SCAN+rVV10 left them after a search in PBEsol, and corrected for its size", "program": "VASP 6.6.1, with our DFT code for the band gap and the permittivities, and pydefect 0.10.1 for the correction", "known_error": "Seventeen donors' levels were 0.19 eV from measured ones on average, but the six deeper than 0.1 eV were 0.4 off and the worst 1.7."}, "notes": ["Charges from +1 to −1 were calculated, in a supercell of 54 atoms whose images lie 11.0 Å apart. There, at one mean-value k-point, away from Γ, VASP relaxed nine defect structures with PBEsol, and then, with r²SCAN+rVV10, the best at each charge that the defect held. A relaxation stops, often at its first step in the second functional, once it is predicted to gain under 4 meV more in the first or 8 meV in the second, and that gain is counted. One that runs out of steps may have up to 50 meV left. The size correction (after Kumagai and Oba) uses a static permittivity of 6 to 43 by axis.", "Only the nearest neighbours are listed, so longer bonds may be left out.", "A shallow level's depth isn't the hybrid's own, since the model takes its mass and permittivity from the study in r²SCAN.", "The remaining notes are on the crystal's structure and ground state.", "A crystal with this formula and space group has been made, but this one began from another, predicted structure, and needn't have the same arrangement of atoms.", "The gap in r²SCAN+rVV10 is typically 20 to 30% too narrow, by our tests."], "caution": "Some of these results are doubtful; see the notes after them.", "structure": {"cell": {"a": 3.674, "c": 5.862}, "sites": [["Zr", "1a", 0, 0, 0], ["S", "2d", "1/3", "2/3", 0.2461]], "relaxed_in": "r²SCAN+rVV10", "starting_structure": "a guess, made by putting other elements into another crystal's structure, and relaxing or resizing it with learned potentials"}, "values": {"host_band_gap_eV": 1.85, "stable_charges": [1, 0], "further_charges_may_be_stable": true, "transition_levels": [{"charges": "+1/0", "above_valence_band_eV": 1.83, "below_conduction_band_eV": 0.02, "kind": "shallow donor"}]}, "ground_state": {"method": "r²SCAN+rVV10", "program": "our DFT code", "energy_above_hull_meV_per_atom": 0, "magnetic_order": "none"}, "notes_on_the_results": {"notes": ["VASP then ran DD-RSH-CAM on two of the defect's structures and on the perfect cell, with the atoms held. Those are the states that were stable in r²SCAN or might become so, and the hybrid hasn't tested any other charge. The valence-band top is the perfect cell's highest level, moved by r²SCAN's step from its k-point to the true top, and the gap of 1.8 eV is DD-RSH-CAM's by our DFT code. DD-RSH-CAM's share of exact exchange falls from 100% at short range to 12% at long range, which is the inverse of the crystal's electronic permittivity, and is half way between at 0.4 Å. Where a band edge is made of d levels whose shell isn't full, DD-RSH-CAM's gap can be far too wide: by 1 to 3 eV in the monoxides from MnO to NiO (Liu et al., 2020, J. Phys.: Condens. Matter 32, 015502). In our tests it is 0.7 eV too wide in TiO₂, whose shell is empty, and in LiCoO₂, whose cobalt has no moment, it is 6.5 eV where HSE06 gives 4.2.", "As the Fermi level rises through the gap, the defect's charge goes from +1 to 0. (+1/0) is shallow: no deeper state of its electron was found, and a hydrogen-like model with a calculated band mass of 0.69 free-electron masses binds it by roughly 0.019 eV. No negative state was found to be stable in the gap.", "Counting from the valence-band top, the study from r²SCAN+rVV10's energies, in HSE06's gap of 1.7 eV, has (+1/0) shallow, about 0.019 eV from the conduction-band bottom by a hydrogen-like model.", "At a charge of +1, it has 3 Zr at 2.33 to 2.37 Å, where S had 3 Zr at 2.57 Å, and lies 0.7 Å off the site.", "In DD-RSH-CAM some of the charge is in a band at a charge of 0, so that state is left out.", "At a charge of −1 the extra electrons spread widely from each of the search's usual starting structures that settled in PBEsol, whose conduction band lies too low. So three distorted starting structures were relaxed again at a k-point where that band lies 0.22 eV higher. None gave a settled structure with those electrons localised in the gap. A DX centre isn't ruled out.", "These further numbers aren't settled. A state at a charge of 0 isn't counted, since some of the charge is in a band. If it is counted, then by DD-RSH-CAM's own states, at +1 and 0, (+1/0) lies 0.16 eV below the conduction-band bottom. The energy of so spread an electron depends on the cell. At its one k-point, the perfect crystal's lowest empty level lies 0.25 eV above the conduction-band bottom, and the electron gains up to 0.21 eV by exchange with itself.", "The remaining notes are on the crystal's structure and ground state.", "The crystal's relaxation began in space group P-3m1 with 9 atoms in the primitive cell, and ended within 0.03 Å of a smaller cell in that group."]}, "run_times": {"this_property": ["Our DFT code, r²SCAN DFPT permittivity and Born charges with their ground state (3 atoms, 288 k-points, further k-points of its own for the field's response): 18 s on 4 vCPUs (AMD EPYC).", "Our DFT code, RPA@r²SCAN dielectric matrix at one q-point with its ground state (3 atoms, 9 k-points, 615 empty bands, 150 eV screening cutoff): 2 s on 4 vCPUs (AMD EPYC).", "Our DFT code, DD-RSH-CAM single point (3 atoms, 288 k-points): 8 s on 16 vCPUs (AMD EPYC).", "Our DFT code, DD-RSH-CAM's screened stand-in single point with band energies (3 atoms, 288 k-points, bands at 3 k-points): 19 s on 16 vCPUs (AMD EPYC).", "Our DFT code, r²SCAN single point, 2 runs (3 atoms): 3 s (144 k-points) and 4 s (700 k-points) on 4 vCPUs (AMD EPYC).", "Our DFT code, r²SCAN single point with band energies, 2 runs (3 atoms, 144 k-points): 4 s (bands at 41 k-points) and 6 s (bands at 127 k-points) on 4 vCPUs (AMD EPYC).", "Our DFT code, HSE06 single point with band energies (3 atoms, 288 k-points, bands at 3 k-points): 15 s on 16 vCPUs (Intel Xeon).", "Our DFT code, r²SCAN single point with band energies (3 atoms, 288 k-points, bands at 4 k-points): 4 s on 4 vCPUs (Intel Xeon).", "Our DFT code, r²SCAN DFPT Γ-point phonons, permittivity and Born charges with their ground state (3 atoms, 288 k-points, further k-points of its own for the field's response): 17 s on 4 vCPUs (Intel Xeon).", "pydefect, finite-size charge corrections, 12 runs: 2 to 3 s each on 4 vCPUs, summing to 25 s.", "Its runs, timed or not, include those on the perfect crystal, and the semilocal search for the defect's structures."]}}